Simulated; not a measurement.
{"formula": "AgAuNb2Se4", "space_group": "P-3m1", "property": "electric field gradients and quadrupole couplings", "method": {"name": "r²SCAN", "program": "dft", "known_error": "These runs use's own PAW data, which differ from the ground state's."}, "notes": ["The gradients are for atoms at rest. Vzz is the tensor's principal value of largest size. A coupling is the size of eQVzz/h, for the isotope's tabulated quadrupole moment Q (Stone, IAEA, INDC(NDS)-0833, 2021). A site's number counts its element's sites in the structure's order.", "Spin–orbit coupling is left out, which can move the gradients at and beside Au. In our tests it moved some heavy elements' by next to nothing, and Bi's in Bi₂Se₃ by over half.", "The remaining notes are on the crystal's structure and ground state.", "r²SCAN puts Cu's and Ag's filled d levels too high, so such a compound's gap is typically 0.6 to 1.1 eV too narrow, and can close."], "caution": "Some of these results are doubtful; see the notes after them.", "values": {"sites": {"Ag": {"Vzz_1e21_V_per_m2": -17.1, "asymmetry": 0.0}, "Au": {"Vzz_1e21_V_per_m2": -35.6, "asymmetry": 0.0, "Vzz_axis": "along c (towards a neighbouring Se)", "isotope": "197Au", "quadrupole_coupling_size_MHz": 470, "highest_NQR_line_MHz": 235}, "Nb": {"Vzz_1e21_V_per_m2": -5.56, "asymmetry": 0.0, "isotope": "93Nb", "quadrupole_coupling_size_MHz": 43.0, "highest_NQR_line_MHz": 7.17}, "Se1": {"Vzz_1e21_V_per_m2": 8.8, "asymmetry": 0.0}, "Se2": {"Vzz_1e21_V_per_m2": 11.9, "asymmetry": 0.0}}}, "structure": {"cell": {"a": 3.485, "c": 16.433}, "sites": [["Ag", "1a", 0, 0, 0], ["Au", "1b", 0, 0, 0.5], ["Nb", "2d", "1/3", "2/3", 0.2523], ["Se", "2c", 0, 0, 0.1527], ["Se", "2c", 0, 0, 0.3516]], "relaxed_in": "r²SCAN", "starting_structure": "a calculated one from the Open Quantum Materials Database"}, "ground_state": {"method": "r²SCAN", "program": "dft", "energy_above_hull_meV_per_atom": 80, "magnetic_order": "none"}, "notes_on_the_results": {"notes": ["By Löwdin's projections in the DFT code, Au's d orbitals hold 9.73 electrons, and dxy + dx²−y² − (dxz + dyz)/2 − dz² is +0.20, with z along the axis of Vzz. These counts move charge from anions to cations, so they compare only between sites with like neighbours, and to about 0.03 electron. A positive imbalance makes Vzz more positive, but uneven p orbitals, which aren't counted, often outweigh it.", "The gradient at Au is less sure than the known error says. Those of linear gold(I) were 11 to 38% too small, and those of square-planar gold(III) up to 1.9 mm/s off, most of all where the measured one is near zero.", "At Ag, Nb, Se1 and Se2, a coarser mesh of k-points may change the gradient by up to a quarter, or by 0.04 × 10²¹ V/m² where it is small."]}, "run_times": {"this_property": ["r²SCAN single point with electric field gradients (8 atoms, 2,304 k-points): 62 s on 4 vCPUs (Intel Xeon).", "r²SCAN single point with electric field gradients on a coarser k-mesh as a check (8 atoms, 1,296 k-points): 72 s on 4 vCPUs (Intel Xeon).", "r²SCAN single point (8 atoms, 576 k-points): 18 s on 4 vCPUs (Intel Xeon).", "Together these used 10 vCPU-minutes."]}}